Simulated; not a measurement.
{"formula": "ThRhGa", "space_group": "P-62m", "property": "electron–phonon coupling and superconductivity", "method": {"name": "Harmonic phonons and their coupling to the electrons by linear response in r²SCAN, without spin–orbit coupling, and then the isotropic Eliashberg equations, with an assumed μ* of 0.13, the conventional value (arXiv:cond-mat/9604124), which we take at the phonons' root mean square energy", "program": "dft", "known_error": "In our tests on 39 superconductors it gave 0.3 to 5.5 times the measured transition temperature, and typically 1.3 times, on 20 its λ was typically 1.5 times the value inferred from experiment, and a few metals that hardly superconduct, or don't, got transitions of up to 12 K."}, "notes": ["The mesh of phonons stands for a supercell 12 Å wide. The electrons' smearing of 0.4 eV, with which the phonons were calculated, can hide a weak charge-density wave. For the sums over the Fermi surface, the phonons and their coupling were interpolated onto a much denser mesh.", "Spin–orbit coupling is left out, which may matter with Th.", "Our own script gets the gap at 0 K, which is Δ and not 2Δ, from the isotropic transition by Mitrović's fit, the coherence length from that gap, and the penetration depth from λ and the plasma energy, as means over directions for a crystal without defects."], "caution": "Some of these results are doubtful; see the notes after them.", "structure": {"cell": {"a": 7.183, "c": 4.092}, "sites": [["Th", "3f", 0.4154, 0, 0], ["Rh", "1a", 0, 0, 0], ["Rh", "2d", "1/3", "2/3", 0.5], ["Ga", "3g", 0.7664, 0, 0.5]], "relaxed_in": "r²SCAN", "starting_structure": "a calculated one from the Materials Project"}, "values": {"electron_phonon_coupling_lambda": 0.46, "lambda_by_the_element_that_moves": {"Th": 0.19, "Rh": 0.16, "Ga": 0.11}, "three_lowest_branches_share_of_lambda_percent": 19, "most_strongly_coupled_share_of_the_zone_that_gives_half_of_lambda_percent": 47, "superconducting_temperature_K": 0.55, "superconducting_temperature_at_other_mu_star_K": {"0.10": 1.1, "0.16": 0.24}, "superconducting_temperature_anisotropic_K": 0.56, "superconducting_temperature_by_mcmillans_formula_K": 0.63, "superconducting_temperature_by_allen_and_dynes_formula_K": 0.64, "superconducting_gap_meV": 0.084, "london_penetration_depth_nm": 71, "coherence_length_nm": 670, "sommerfeld_coefficient_with_phonon_enhancement_mJ_per_K2_per_mol_of_formula_units": 5.9, "states_of_both_spins_at_fermi_level_per_eV_per_atom": 0.57, "plasma_energy_eV": 3.3, "root_mean_square_fermi_speed_1e6_m_per_s": 0.39, "coupling_weighted_logarithmic_mean_phonon_energy_meV": 12, "coupling_weighted_root_mean_square_phonon_energy_meV": 13, "lambda_times_mean_square_phonon_energy_meV2": 80, "phonon_energy_below_which_half_of_lambda_lies_meV": 12, "highest_phonon_energy_meV": 26}, "ground_state": {"method": "r²SCAN", "program": "dft", "energy_above_hull_meV_per_atom": 0, "magnetic_order": "none"}, "notes_on_the_results": {"notes": ["The anisotropic transition temperature is from equations that let the gap vary over the Fermi surface, and follow the density of states away from the Fermi level. At a quarter of that temperature, the middle 90% of the states at the Fermi level have gaps of 0.070 to 0.093 meV, a spread of 27% of their mean. With a transition under 1 K, that spread is unsure, and isn't among the values.", "With an eighth of the points on the mesh for the Fermi surface, λ comes out within 1%, and the transition within 0.1 K. The full mesh's density of states is within 3% of the converged one. The phonons' own mesh wasn't refined. At q = (0, 0, 0.5) and q = (0.5, 0, 0.5) in the reciprocal axes of the cell that is given, where a distortion would double the primitive cell, the phonons are merely interpolated, so an instability there could be missed."]}, "run_times": {"this_property": ["r²SCAN single point, 2 runs (9 atoms): 12 s (96 k-points) and 22 s (588 k-points) on 4 vCPUs (AMD EPYC).", "r²SCAN relaxation (9 atoms, 243 k-points, 2 steps): 19 s on 4 vCPUs (AMD EPYC).", "r²SCAN DFPT electron–phonon coupling with its ground state, Boltzmann resistivity and Eliashberg equations (9 atoms, 324 k-points, 12-point q-mesh, 6,144-point fine k- and q-mesh): 7.1 min on 60 vCPUs (AMD EPYC).", "Together these used 7.1 vCPU-hours."]}}